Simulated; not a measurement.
{"about": "The threshold displacement energy is the least kinetic energy that one atom of a crystal has to be given for a defect to be left behind. It decides which ions and electrons damage the crystal in plasma etching, ion implantation and electron microscopy, and it depends strongly on the direction of the kick.", "case": "Hf, bonded to 7 O, in HfO2 (monoclinic baddeleyite structure), kicked in one direction (about 3° off [1 0 0], 33° from pointing at a bonded neighbour)", "series": ["Displacing Hf, bonded to 7 O, in HfO2 (monoclinic baddeleyite structure), as the kick's direction (indexed in axes of about 5.1, 5.2 and 5.3 Å, with β = 99°) changes", "Displacing an atom A, bonded to 7 X, in crystals AX2 of the monoclinic baddeleyite structure, with the kick's direction fixed (about 3° off [1 0 0], 33° from pointing at a bonded neighbour), as the crystal changes"], "method": "Born–Oppenheimer molecular dynamics in r²SCAN, in VASP (plane waves to 400 eV, the PAW files Hf_pv, O_GW_new, the Γ point alone, no spin, and Gaussian smearing of 0.1 eV), in a cell of 192 atoms at the lattice constants of r²SCAN. One atom of the relaxed crystal is given the kick, and our own velocity Verlet integrator moves the atoms on VASP's forces. Friction on the half of the atoms that lie farthest from the kick stands in for the rest of the crystal. A trajectory ends once every atom is back on a site of its own element, though not necessarily its first one, or once the damage has stopped changing. What is left is then relaxed, and counts as damage if an atom is still out of place and the cell lies over 0.5 eV above the perfect one. The kick is raised in strides of 20%, or more while no atom gets far, and the first stride that leaves damage is halved. Where an atom first went over 1.8 bonds and came back, at under two thirds of the threshold, the kicks 9.5% on either side are tried too.", "limits": "The nuclei are classical and start at rest, with no thermal or zero-point motion, which would blur the threshold. The electrons stay in their lowest state without spin, so excited states and doping play no part. The cell as a whole is neutral, though a vacancy and an interstitial in it can take opposite charges. Damage counts as lasting if it's still there at the end, however small the barrier to its healing, so much of it may not survive at room temperature. A stronger kick doesn't always leave more damage, and a narrow window of damage can be missed between the kicks that were tried, or below them.", "tests_of_the_method": "The cell's size, the friction and the rules for ending a trajectory were tested without DFT, on 180 thresholds in eight classical models of Si, diamond, SiC, GaN, CdTe, quartz and MgO, against longer runs in cells of about 4,000 atoms with no friction, and with the damage relaxed in both. Of the thresholds for any damage, 60% were the same and 86% within 20%, but 8% differed by over a factor of 1.5, and those for a vacancy and an interstitial did about as well. In the same models a search in steps of 9.5% found a lower window of damage in a tenth of the cases, a median 30% lower. The PAW files' errors at short range are from two free atoms' energy in r²SCAN, in VASP at 400 eV, less that with all electrons, in PySCF. Of 24 relaxed vacancy–interstitial pairs that were drawn at random (in Al2O3, AlN, GaAs, Ge, MgO, Si3N4, SiC, SiGe, SiO2), and run for 0.5 ps at about 250 K, 24 lasted. ", "lab_check": "In oxides this method missed its check against measurements. It sets r²SCAN's least threshold for a vacancy and an interstitial, over 10 to 16 directions, against one study's least threshold for each atom, as measured by irradiation with electrons: Al in Al2O3, 16.4 against 18 eV (−9%, Radiation Effects 74, 181 (1983)); O in Al2O3, 21.6 against 76 eV (−72%, Radiation Effects 74, 181 (1983)); O in MgO, 19.7 against 49 eV (−60%, J. Chem. Phys. 90, 807 (1989)). Other measurements for O in Al2O3 run from 40 to 90 eV. The median error is 60%, against a pass mark of 25%. Of the 3 pairs whose measured values differ by a factor of 1.5 or more, 3 are in the right order, against a mark of 80%, and the error in their log ratios is 81% of those ratios' size, against a mark of 50%. That is 3 of the 6 atoms that were planned, and the rest were left out for their cost and their little use in chips. Our damage may be among any element and has to last only a picosecond or less, whereas a measurement is put down to one element, and sees only defects that last far longer. The cause of the miss isn't known. These lowest pairs were each run for 0.5 ps at about 280 K and at 890 K. That of O in Al2O3 healed in one of its two runs, but the next lowest, at 23.7 eV, lasted, as did the other two.", "crystal_in_r²SCAN": {"name": "HfO2 (monoclinic baddeleyite structure)", "axes_in_which_directions_are_indexed_Å": {"a": [5.091, 0.0, -0.01], "b": [0.0, 5.159, 0.0], "c": [-0.857, 0.0, 5.198]}, "volume_per_atom_Å³": 11.37, "masses_Da": {"Hf": 178.49, "O": 16.0}, "shortest_distance_between_the_supercell's_images_Å": 13.4, "the_struck_atom's_bonds_Å": {"O": [2.03, 2.04, 2.13, 2.13, 2.15, 2.23, 2.24]}, "the_struck_atom's_Bader_charge": 2.63, "mean_Bader_charges": {"Hf": 2.63, "O": -1.32}}, "direction": {"name": "about 3° off [1 0 0], 33° from pointing at a bonded neighbour", "unit_vector": [0.999, 0.012, -0.053], "atoms_near_its_line": [{"element": "O", "ahead_Å": 0.64, "aside_Å": 2.03}, {"element": "O", "ahead_Å": 1.22, "aside_Å": 1.63}, {"element": "O", "ahead_Å": 1.69, "aside_Å": 1.15}, {"element": "O", "ahead_Å": 3.48, "aside_Å": 1.57}, {"element": "O", "ahead_Å": 4.05, "aside_Å": 1.73}, {"element": "O", "ahead_Å": 4.5, "aside_Å": 1.92}]}, "threshold_displacement_energy_in_r²SCAN": {"for_any_lasting_damage": {"eV": 13.7, "between_eV": [13.1, 14.3]}, "for_a_vacancy_and_an_interstitial": "None of the kicks that were tried, up to 42.8 eV, left it.", "about": "Each is the middle of the two kicks that it lies between. The second needs an empty site: one that is left over when as many sites as possible are each given an atom of their own, within 0.8 of their shortest bond, or 0.65 for an atom of another element that has a nearer site. The second is usually sought up to three times the first, or 153 eV. The first also counts switched bonds and swapped atoms, if they cost over 0.5 eV. Either counts damage among any of the crystal's elements, and not only the struck one."}, "kicks_tried_in_r²SCAN": [{"kick_eV": 11.9, "outcome": "no damage: the crystal healed", "farthest_move_of_the_struck_atom_Å": 1.6, "most_kinetic_energy_of_another_atom_eV": 1.0, "fs": 255, "steps": 70, "drift_in_energy_as_percent_of_the_kick": 4.8}, {"kick_eV": 13.1, "outcome": "no damage: the crystal healed", "farthest_move_of_the_struck_atom_Å": 1.87, "most_kinetic_energy_of_another_atom_eV": 1.1, "fs": 383, "steps": 105, "drift_in_energy_as_percent_of_the_kick": 8.1}, {"kick_eV": 14.3, "outcome": "damage with no empty site (atoms between sites or sharing one: 1 Hf)", "farthest_move_of_the_struck_atom_Å": 2.13, "most_kinetic_energy_of_another_atom_eV": 1.1, "stored_energy_eV": 2.84, "fs": 775, "steps": 209, "drift_in_energy_as_percent_of_the_kick": 10.7}, {"kick_eV": 17.2, "outcome": "no damage: the crystal healed", "farthest_move_of_the_struck_atom_Å": 2.42, "most_kinetic_energy_of_another_atom_eV": 1.3, "fs": 442, "steps": 121, "drift_in_energy_as_percent_of_the_kick": 4.9}, {"kick_eV": 20.6, "outcome": "no damage: the crystal healed", "farthest_move_of_the_struck_atom_Å": 2.6, "most_kinetic_energy_of_another_atom_eV": 1.5, "fs": 439, "steps": 121, "drift_in_energy_as_percent_of_the_kick": 2.9}, {"kick_eV": 24.8, "outcome": "no damage: the crystal healed", "farthest_move_of_the_struck_atom_Å": 2.8, "most_kinetic_energy_of_another_atom_eV": 1.6, "fs": 436, "steps": 124, "drift_in_energy_as_percent_of_the_kick": 1.6}, {"kick_eV": 29.7, "outcome": "no damage: the crystal healed", "farthest_move_of_the_struck_atom_Å": 3.01, "most_kinetic_energy_of_another_atom_eV": 1.9, "fs": 435, "steps": 128, "drift_in_energy_as_percent_of_the_kick": 1.1}, {"kick_eV": 35.7, "outcome": "no damage: the crystal healed", "farthest_move_of_the_struck_atom_Å": 3.22, "most_kinetic_energy_of_another_atom_eV": 2.4, "fs": 428, "steps": 132, "drift_in_energy_as_percent_of_the_kick": 1.0}, {"kick_eV": 42.8, "outcome": "no damage: the crystal healed", "farthest_move_of_the_struck_atom_Å": 3.44, "most_kinetic_energy_of_another_atom_eV": 3.0, "fs": 437, "steps": 140, "drift_in_energy_as_percent_of_the_kick": 1.0}], "course_of_the_weakest_damaging_kick_in_r²SCAN": {"kick_eV": 14.3, "columns": ["fs", "the struck atom's distance from its site, Å", "its kinetic energy, eV", "the cell's potential energy, eV"], "rows": [[8.04, 0.31, 13.0, 1.21], [14.18, 0.53, 10.57, 2.88], [21.07, 0.75, 7.99, 4.92], [28.29, 0.95, 5.98, 6.64], [43.29, 1.26, 2.87, 7.52], [62.04, 1.53, 1.74, 8.79], [92.04, 1.84, 0.73, 10.87], [137.04, 2.08, 0.14, 10.52], [208.29, 2.09, 0.56, 9.76], [309.53, 1.55, 1.9, 6.3], [463.28, 1.08, 0.02, 6.88], [695.77, 1.22, 0.06, 5.28]], "highest_potential_energy": {"eV": 10.97, "as_percent_of_the_kick": 77, "fs": 95.8, "the_struck_atom's_distance_from_its_site_Å": 1.87}, "most_kinetic_energy_of_another_atom": {"element": "Hf", "eV": 1.14, "fs": 50.8}, "closest_approaches_Å": {"Hf–Hf": 2.76, "Hf–O": 1.74, "O–O": 2.11}, "error_of_the_PAW_files_for_two_free_atoms_that_close_as_percent_of_the_kick": {"Hf–O": 0.0}}, "what_it_leaves_in_r²SCAN": {"kick_eV": 14.3, "the_struck_atom_ends": "between sites, 1.3 Å from its start", "empty_sites": [], "atoms_out_of_place": 1, "those_atoms": [{"atom": "the struck Hf (number 0)", "moved_Å": 1.34, "nearest_site": "Hf", "from_that_site_Å": 1.34, "neighbours_Å": [["O", 1.95], ["O", 1.98], ["O", 2.0], ["O", 2.18], ["O", 2.2], ["O", 2.24], ["Hf", 2.99], ["Hf", 3.28]]}], "atoms_that_took_a_like_atom's_site": 0, "stored_energy_eV": 2.84, "stored_as_percent_of_the_kick": 20}, "energies_by_method": {"about": "Single points in VASP, without spin, on the r²SCAN structures from the kick of 14.3 eV, each less the perfect cell's energy in the same method. They show how far the methods agree on the energies behind the threshold, and aren't thresholds themselves.", "potential_energy_of_its_highest_frame": {"r²SCAN": {"eV": 10.97}, "PBEsol": {"eV": 10.45, "percent_over_r²SCAN": -4.7}, "RPBE": {"eV": 10.8, "percent_over_r²SCAN": -1.5}, "HSE06": {"eV": 11.14, "percent_over_r²SCAN": 1.5}, "with_other_settings": {"r²SCAN on four k-points": {"eV": 10.97, "percent_over_r²SCAN": 0.0}}, "the_methods_agree_on_its_sign": true}, "energy_stored_in_the_relaxed_damage": {"r²SCAN": {"eV": 2.84}, "PBEsol": {"eV": 2.77, "percent_over_r²SCAN": -2.4}, "RPBE": {"eV": 2.86, "percent_over_r²SCAN": 0.6}, "HSE06": {"eV": 2.86, "percent_over_r²SCAN": 0.7}, "with_other_settings": {"r²SCAN on four k-points": {"eV": 2.84, "percent_over_r²SCAN": 0.2}}, "the_methods_agree_on_its_sign": true}, "spin": "In r²SCAN, a start from parallel moments on the atoms around the damage finds no lower state with spin."}, "projectiles_from_r²SCAN's_threshold_for_any_damage": {"about": "The least energy with which each could hand a free atom of this element 13.7 eV, in one head-on collision. These aren't a real ion's thresholds: it loses energy on its way in and pushes on several atoms at once, but in a compound can hand on more by way of another element's atom.", "ions_eV": {"H": 613.0, "He": 160.0, "B": 63.6, "F": 39.4, "Ar": 22.9, "As": 16.4, "Xe": 14.0}, "electron_keV": 672.0}, "doubts": ["Some of these results are doubtful; see the notes after them."], "structures": {"about": "Lengths are in Å, positions are Cartesian, and atoms are counted from 0.", "primitive_cell": {"symbols": ["Hf", "Hf", "Hf", "Hf", "O", "O", "O", "O", "O", "O", "O", "O"], "cell": [[5.0915, 0.0, -0.0104], [0.0, 5.1587, 0.0], [-0.8572, 0.0, 5.1976]], "positions": [[0.4599, 0.216, 4.1151], [3.7744, 4.9427, 1.0721], [3.3457, 2.7954, 3.6709], [0.8885, 2.3634, 1.5163], [0.2476, 3.8289, 0.1092], [3.9866, 1.3299, 5.078], [4.4152, 1.2495, 2.4792], [-0.181, 3.9092, 2.708], [2.0543, 0.856, 0.8077], [2.1799, 4.3027, 4.3795], [2.6085, 3.4354, 1.7807], [1.6257, 1.7234, 3.4065]]}, "struck_atom_of_the_primitive_cell": 0, "supercell_in_primitive_vectors": [[2, 0, 2], [1, -1, -2], [2, 2, 0]], "struck_atom_of_the_supercell": {"number": 0, "starts_at": [0.461, 0.216, 4.115]}, "supercell_after_the_kick_of_14.3_eV": {"symbols": ["Hf", "Hf", "Hf", "Hf", "O", "O", "O", "O", "O", "O", "O", "O", "Hf", "Hf", "Hf", "Hf", "O", "O", "O", "O", "O", "O", "O", "O", "Hf", "Hf", "Hf", "Hf", "O", "O", "O", "O", "O", "O", "O", "O", "Hf", "Hf", "Hf", "Hf", "O", "O", "O", "O", "O", "O", "O", "O", "Hf", "Hf", "Hf", "Hf", "O", "O", "O", "O", "O", "O", "O", "O", "Hf", "Hf", "Hf", "Hf", "O", "O", "O", "O", "O", "O", "O", "O", "Hf", "Hf", "Hf", "Hf", "O", "O", "O", "O", "O", "O", "O", "O", "Hf", "Hf", "Hf", "Hf", "O", "O", "O", "O", "O", "O", "O", "O", "Hf", "Hf", "Hf", "Hf", "O", "O", "O", "O", "O", "O", "O", "O", "Hf", "Hf", "Hf", "Hf", "O", "O", "O", "O", "O", "O", "O", "O", "Hf", "Hf", "Hf", "Hf", "O", "O", "O", "O", "O", "O", "O", "O", "Hf", "Hf", "Hf", "Hf", "O", "O", "O", "O", "O", "O", "O", "O", "Hf", "Hf", "Hf", "Hf", "O", "O", "O", "O", "O", "O", "O", "O", "Hf", "Hf", "Hf", "Hf", "O", "O", "O", "O", "O", "O", "O", "O", "Hf", "Hf", "Hf", "Hf", "O", "O", "O", "O", "O", "O", "O", "O", "Hf", "Hf", "Hf", "Hf", "O", "O", "O", "O", "O", "O", "O", "O"], "cell": [[8.4685, 0.0, 10.3744], [6.806, -5.1587, -10.4056], [10.183, 10.3175, -0.0208]], "positions": [[1.21, -0.01, 3.03], [3.79, 4.96, 1.06], [3.38, 2.84, 3.69], [0.86, 2.53, 1.48], [0.23, 3.89, 0.08], [3.98, 1.34, 5.1], [4.39, 1.23, 2.5], [-0.15, 3.92, 2.69], [1.92, 0.74, 1.11], [2.24, 4.39, 4.33], [2.66, 3.4, 1.72], [1.62, 1.87, 3.48], [6.42, 0.22, -1.11], [9.73, 4.95, -4.14], [9.3, 2.8, -1.54], [6.84, 2.37, -3.69], [6.21, 3.83, -5.09], [9.93, 1.35, -0.12], [10.36, 1.27, -2.73], [5.76, 3.91, -2.5], [8.01, 0.87, -4.39], [8.14, 4.32, -0.84], [8.56, 3.44, -3.43], [7.56, 1.76, -1.78], [5.54, 0.2, 4.13], [8.84, 4.92, 1.06], [8.43, 2.76, 3.67], [5.98, 2.36, 1.52], [5.35, 3.81, 0.09], [9.09, 1.3, 5.06], [9.51, 1.24, 2.47], [4.93, 3.91, 2.69], [7.11, 0.82, 0.82], [7.27, 4.28, 4.36], [7.7, 3.4, 1.76], [6.7, 1.71, 3.41], [4.67, 0.23, 9.29], [8.02, 4.93, 6.25], [7.57, 2.81, 8.84], [5.12, 2.37, 6.71], [4.5, 3.84, 5.31], [8.27, 1.37, 10.23], [8.65, 1.24, 7.65], [4.07, 3.93, 7.89], [6.3, 0.86, 5.99], [6.4, 4.31, 9.56], [6.85, 3.43, 6.96], [5.87, 1.72, 8.59], [5.56, 5.38, 4.11], [8.8, 10.1, 1.03], [8.43, 7.96, 3.7], [5.97, 7.52, 1.51], [5.35, 8.99, 0.1], [9.07, 6.41, 5.03], [9.51, 6.38, 2.45], [4.91, 9.06, 2.7], [7.14, 6.0, 0.81], [7.23, 9.45, 4.36], [7.67, 8.61, 1.76], [6.71, 6.88, 3.4], [11.49, 0.23, -1.11], [14.89, 4.97, -4.2], [14.39, 2.82, -1.57], [11.96, 2.38, -3.71], [11.28, 3.83, -5.11], [15.03, 1.35, -0.15], [15.45, 1.25, -2.75], [10.86, 3.92, -2.51], [13.12, 0.86, -4.41], [13.2, 4.28, -0.81], [13.65, 3.46, -3.43], [12.67, 1.72, -1.82], [10.68, 0.19, 4.11], [13.97, 4.93, 1.05], [13.53, 2.79, 3.65], [11.06, 2.37, 1.5], [10.44, 3.84, 0.1], [14.17, 1.33, 5.06], [14.59, 1.25, 2.46], [9.99, 3.89, 2.7], [12.24, 0.88, 0.78], [12.35, 4.27, 4.39], [12.77, 3.46, 1.78], [11.82, 1.7, 3.39], [9.74, 0.18, 9.3], [13.08, 4.92, 6.27], [12.66, 2.79, 8.86], [10.21, 2.34, 6.7], [9.58, 3.78, 5.29], [13.27, 1.3, 10.28], [13.74, 1.25, 7.67], [9.16, 3.91, 7.88], [11.4, 0.84, 6.0], [11.52, 4.32, 9.53], [11.93, 3.4, 6.98], [10.94, 1.69, 8.67], [11.51, 5.37, -1.11], [14.84, 10.08, -4.15], [14.4, 7.94, -1.55], [11.95, 7.5, -3.71], [11.29, 8.97, -5.11], [15.02, 6.49, -0.12], [15.44, 6.4, -2.69], [10.86, 9.08, -2.5], [13.07, 6.0, -4.41], [13.17, 9.41, -0.73], [13.63, 8.62, -3.4], [12.67, 6.87, -1.81], [10.64, 5.35, 4.1], [14.03, 10.09, 1.04], [13.58, 7.89, 3.7], [11.02, 7.44, 1.48], [10.41, 8.97, 0.09], [14.15, 6.46, 5.08], [14.58, 6.42, 2.47], [9.95, 8.98, 2.62], [12.29, 6.08, 0.77], [12.47, 9.48, 4.4], [12.6, 8.8, 1.96], [11.81, 6.86, 3.4], [9.79, 5.4, 9.28], [13.02, 10.14, 6.3], [12.67, 7.95, 8.84], [10.2, 7.53, 6.68], [9.47, 8.86, 5.31], [13.3, 6.48, 10.25], [13.74, 6.4, 7.67], [9.17, 9.07, 7.89], [11.35, 5.96, 6.01], [11.55, 9.52, 9.51], [11.97, 8.51, 6.92], [10.94, 6.92, 8.63], [15.74, 0.23, 4.09], [19.06, 4.95, 1.04], [18.63, 2.79, 3.64], [16.17, 2.36, 1.48], [15.53, 3.84, 0.08], [19.28, 1.34, 5.05], [19.68, 1.24, 2.45], [15.1, 3.91, 2.67], [17.31, 0.81, 0.8], [17.47, 4.32, 4.33], [17.91, 3.4, 1.71], [16.88, 1.77, 3.39], [16.6, 5.39, -1.12], [19.91, 10.12, -4.15], [19.46, 7.97, -1.56], [17.02, 7.48, -3.74], [16.44, 9.02, -5.13], [20.11, 6.5, -0.14], [20.56, 6.43, -2.72], [15.94, 9.08, -2.52], [18.16, 5.96, -4.17], [18.35, 9.53, -0.88], [18.76, 8.6, -3.47], [17.7, 6.99, -1.72], [15.75, 5.36, 4.1], [19.05, 10.11, 1.04], [18.62, 7.95, 3.64], [16.19, 7.5, 1.48], [15.53, 8.98, 0.07], [19.24, 6.49, 5.04], [19.69, 6.41, 2.45], [15.06, 9.04, 2.64], [17.31, 5.96, 0.82], [17.46, 9.47, 4.33], [17.9, 8.57, 1.72], [16.88, 6.9, 3.39], [14.87, 5.37, 9.28], [18.2, 10.09, 6.23], [17.76, 7.95, 8.83], [15.3, 7.53, 6.69], [14.72, 8.96, 5.27], [18.4, 6.47, 10.24], [18.83, 6.42, 7.65], [14.24, 9.08, 7.88], [16.47, 6.01, 5.98], [16.59, 9.48, 9.51], [17.04, 8.58, 6.94], [16.04, 6.89, 8.59], [20.83, 5.38, 4.08], [24.11, 10.13, 1.02], [23.77, 7.88, 3.66], [21.26, 7.55, 1.48], [20.61, 9.01, 0.07], [24.2, 6.58, 5.15], [24.89, 6.37, 2.36], [20.19, 9.06, 2.67], [22.42, 6.04, 0.75], [22.56, 9.4, 4.35], [23.0, 8.59, 1.73], [22.02, 6.86, 3.35]]}}, "notes_on_the_results": {"doubts": ["At 13.1 eV the total energy drifted by +1.1 eV, or 8% of the kick.", "At 14.3 eV the total energy drifted by +1.5 eV, or 11% of the kick.", "The damage at 14.3 eV lies in a narrow window, since the next stronger kick that was tried, 17.2 eV, left none."]}, "run_times": ["r²SCAN relaxation of the crystal's own cell in VASP (12 atoms): 1,256 s on 16 vCPUs (AMD EPYC).", "r²SCAN relaxation in VASP (192 atoms): 913 s on 32 vCPUs (AMD EPYC).", "a leg of a r²SCAN trajectory in VASP, 18 runs (192 atoms): 1,525 to 7,378 s each on 32 vCPUs (AMD EPYC, Intel Xeon).", "r²SCAN relaxation after a trajectory, in VASP (192 atoms): 972 s on 32 vCPUs (AMD EPYC).", "single points in VASP (r²SCAN, PBEsol, RPBE), 3 runs (192 atoms): 322 to 480 s each on 32 vCPUs (AMD EPYC).", "single point in VASP (r²SCAN), 4 runs (192 atoms): 708 to 1,182 s each on 32 vCPUs (AMD EPYC, Intel Xeon).", "single points in VASP (r²SCAN, HSE06), 3 runs (192 atoms): 2,518 to 2,606 s each on 32 vCPUs (AMD EPYC).", "r²SCAN single point in VASP, with Bader's charges by critic2 (192 atoms): 284 s on 32 vCPUs (AMD EPYC)."]}